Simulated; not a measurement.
{"material": "amorphous SiO₂/largely crystalline HfO₂ with an oxide layer of 50% Tb and 50% Ti", "family": "dipole layers between amorphous silica and largely crystalline hafnia", "design": {"dopant": "Tb", "codopant": "Ti", "share": 50}, "added_cations_1e14_per_cm2": {"Tb": 3.63, "Ti": 3.63}, "method": "Learned potentials made this structure. NEP89 quenched the two films, and PET-MAD relaxed them, and then, with every mass set to 25 u, melted the middle of the stack at 5000 K, held it at 3200 K for 4.5 ps, cooled it to 1400 K in 9 ps and then to 100 K, and relaxed it. r²SCAN in our DFT code at 500 eV (PAW, Γ point, dipole correction) then relaxed it for up to 12 steps, towards 0.12 eV/Å. Atoms tagged 0 stayed where the potentials put them, and those tagged 2 moved as one body. The undoped stacks' and crystalline oxides' values were calculated beforehand in our DFT code, with the same PAW files. A threshold shift is the vacuum step of a blank, which is the same stack with a layer of HfO₂, less this stack's. The learned potential is poor for open 4f shells, so it melted Y in place of Tb, and only the DFT relaxation tells the two apart. There Tb is trivalent, with its 4f electrons held in the core, so their levels are left out of the gap.", "check_against_measurements": "This method missed its check: for six elements, differences between mean shifts were 0.32 V off, where 0.25 was allowed and predicting no change gives 0.44. That supports a large change's direction, and not its size. The other quantities are unchecked. No measured shift was compared for Tb. Measured with Ti alone, in other stacks: about +0.25 V for 1 nm of its oxide (Maeng et al., Applied Physics Letters 96, 082905, 2010).", "limits": "There is no silicon channel, gate metal or fixed charge, and the layer was put at the interface by hand. The potentials have no explicit long-range electrostatics. PET-MAD's energies favour large dipoles more than r²SCAN's do, so it probably exaggerates differences between layers. The slab's free faces can set its gap. The melt's height is fixed by an assumed volume for each oxide, which the added thickness mostly repeats.", "note": "This is one small glass. Its step scatters from glass to glass by 0.6 to 1.2 V, depending on the layer, so only the mean of many is a prediction. A state's shares are as our DFT code divides it among the atoms, and another division would give other shares.", "caution": "Some of these results are doubtful; see the notes after them.", "zero_of_the_shifts": "The blank only adds HfO₂ to HfO₂, which should shift nothing, yet its vacuum step lies 0.26 ± 0.05 V from that of the stack with no layer, for an unknown cause. So the zero of these shifts is unsure by about that much, and those from the blank were mostly more negative than the measured ones. This layer's mean shift is negative from the blank and positive from the stack with no layer, so the calculation doesn't show which way it moves a threshold.", "threshold_shift_of_all_cells_V": {"mean": -0.234, "standard_error": 0.068, "cells": 128, "mean_from_the_stack_with_no_layer": 0.031}, "r2SCAN": {"vacuum_step_hafnia_less_silica_eV": -1.063, "slab_gap_eV": 3.173, "highest_filled_state_shares": {"O": 0.95, "Si": 0.02, "Hf": 0.0, "Ti": 0.01, "Tb": 0.01}, "lowest_empty_state_shares": {"O": 0.16, "Si": 0.01, "Hf": 0.01, "Ti": 0.81, "Tb": 0.0}, "threshold_shift_V": 0.095, "largest_force_left_eV_per_angstrom": 0.097, "dopants": {"Tb": {"effective_coordination_number": 4.96, "oxygen_bond_angstrom": 2.247, "share_of_its_oxygens_on_Si": 0.67, "share_of_its_oxygens_on_Hf": 0.28}, "Ti": {"effective_coordination_number": 4.52, "oxygen_bond_angstrom": 1.896, "share_of_its_oxygens_on_Si": 0.67, "share_of_its_oxygens_on_Hf": 0.28}}, "Si_O_Si_bridges": 38, "oxygens_on_one_Si": 20, "O_O_bonds": 0}, "structure_from_the_learned_potentials": {"cell_angstrom": [10.5, 10.5, 29.0], "elements": "O O O Si O O Si O O Si Si Si O O Si Si O Si O Si O Si Si Si O O Si O Si O O O Si Si O O Si O O Si O O Si O O O O O O O O O O Si O Si Si O O Si O O O O O O O O Si O O O O Hf Hf O O O O O O O O Hf Hf O O Hf O O O Hf O O O O Hf Hf O O O O Hf O Hf O O O Hf O Hf Hf O O O O O Hf Hf Hf O O O Hf Hf O O Hf O Hf O O O Hf O Hf O O O O Hf O Hf O Ti Ti Ti Tb O Tb O O O Tb Ti O Tb O O O O O O O O O", "tags": "0110111100111100010000100000110111010111101111010000110011100111100010102121122122212112121111111122221112222122121112211221221112222211211222111111111111111111111111", "positions_angstrom": [[9.99, 1.163, 5.23], [6.395, 0.612, 13.486], [4.048, 0.335, 12.261], [6.334, 0.602, 7.02], [10.43, 8.424, 9.145], [7.921, 3.912, 18.169], [0.335, 4.105, 10.989], [0.971, 8.954, 11.395], [8.33, 4.993, 7.722], [7.31, 4.896, 8.987], [10.287, 1.578, 9.112], [3.659, 7.899, 9.193], [8.858, 1.01, 9.69], [0.125, 2.826, 10.033], [10.016, 8.405, 7.611], [2.273, 7.023, 6.84], [2.165, 5.665, 5.942], [0.084, 7.942, 12.407], [5.89, 4.426, 8.306], [10.462, 2.546, 6.019], [2.137, 4.033, 8.011], [7.879, 7.685, 5.797], [5.565, 1.09, 12.14], [8.198, 4.75, 6.106], [9.816, 9.944, 7.11], [5.176, 10.099, 6.468], [4.969, 8.501, 6.69], [7.59, 0.715, 6.001], [7.936, 1.186, 14.262], [9.494, 4.086, 11.933], [8.616, 7.689, 7.234], [2.317, 10.159, 14.287], [1.189, 4.114, 15.364], [1.065, 9.357, 9.844], [2.608, 6.528, 8.365], [7.528, 3.818, 10.163], [9.007, 10.452, 5.785], [1.397, 3.676, 12.11], [3.419, 4.602, 10.322], [7.586, 0.002, 9.862], [3.209, 2.2, 13.803], [3.49, 7.952, 6.245], [7.915, 7.495, 10.865], [0.857, 0.4, 9.429], [7.642, 10.403, 15.343], [6.382, 0.432, 10.885], [8.546, 9.016, 5.033], [1.175, 6.802, 12.864], [6.987, 0.029, 8.385], [0.841, 7.789, 6.889], [8.214, 6.169, 5.263], [1.482, 3.083, 5.658], [3.988, 7.416, 10.609], [2.651, 0.785, 13.22], [6.249, 7.796, 5.952], [5.566, 3.624, 6.907], [2.316, 5.006, 9.296], [9.397, 7.234, 11.519], [2.521, 9.038, 9.128], [2.477, 4.132, 6.426], [10.492, 2.224, 7.602], [7.023, 4.652, 13.351], [8.008, 8.993, 10.183], [1.185, 1.188, 12.572], [3.782, 6.272, 13.105], [5.664, 2.043, 7.22], [4.088, 3.887, 6.279], [4.992, 8.235, 8.279], [2.363, 6.453, 13.909], [6.736, 4.058, 5.859], [0.864, 5.294, 10.0], [9.41, 3.754, 5.676], [3.649, 0.444, 21.953], [6.457, 2.418, 18.518], [2.236, 5.701, 22.438], [2.413, 2.213, 20.333], [10.052, 9.322, 19.47], [8.857, 2.203, 23.918], [8.859, 9.198, 23.919], [0.059, 6.254, 19.469], [1.121, 0.452, 22.153], [6.372, 3.953, 22.153], [0.799, 9.202, 23.965], [6.814, 5.717, 18.455], [10.153, 0.451, 23.545], [7.548, 2.496, 15.152], [2.763, 5.696, 20.26], [2.237, 9.201, 22.438], [7.965, 5.649, 20.238], [8.858, 5.703, 23.92], [2.571, 7.373, 15.186], [9.203, 3.808, 19.778], [4.551, 0.834, 15.577], [2.708, 0.83, 18.047], [7.905, 7.53, 18.315], [5.214, 8.54, 14.541], [3.586, 7.608, 19.794], [1.102, 2.004, 18.02], [8.9, 7.446, 21.961], [3.607, 9.199, 23.911], [8.901, 0.447, 21.962], [0.799, 2.202, 23.966], [1.477, 5.547, 18.239], [2.395, 9.175, 20.321], [6.485, 4.136, 15.252], [6.373, 0.454, 22.153], [3.648, 3.948, 21.955], [1.12, 3.951, 22.15], [4.901, 7.451, 23.54], [5.574, 2.702, 12.012], [7.489, 9.202, 22.446], [2.235, 2.202, 22.438], [7.745, 2.321, 20.282], [6.047, 2.202, 23.966], [4.829, 9.414, 19.709], [5.447, 2.92, 16.833], [10.206, 1.869, 19.676], [4.9, 0.45, 23.538], [10.153, 3.951, 23.544], [8.923, 0.387, 19.814], [5.527, 9.17, 16.94], [1.122, 7.451, 22.152], [6.374, 7.453, 22.155], [3.764, 3.76, 19.86], [4.901, 3.951, 23.539], [6.047, 5.701, 23.967], [5.368, 7.12, 18.838], [6.478, 9.038, 18.678], [2.83, 4.044, 18.191], [7.487, 2.202, 22.445], [3.606, 2.2, 23.908], [3.608, 5.703, 23.91], [0.8, 5.7, 23.965], [10.153, 7.45, 23.544], [0.06, 0.776, 17.027], [9.217, 7.59, 19.877], [3.65, 7.447, 21.953], [4.889, 1.91, 19.628], [7.647, 9.166, 20.392], [8.898, 3.95, 21.962], [7.488, 5.702, 22.447], [6.047, 9.204, 23.966], [3.44, 0.429, 19.797], [0.792, 5.28, 16.389], [10.332, 2.417, 13.035], [5.847, 10.047, 15.296], [3.899, 2.474, 15.656], [0.357, 10.028, 15.177], [8.288, 2.059, 12.699], [4.851, 8.078, 12.439], [1.991, 2.853, 16.11], [9.604, 0.994, 14.202], [7.5, 6.358, 9.73], [3.602, 4.05, 12.485], [7.553, 3.61, 11.999], [6.774, 7.554, 11.971], [4.414, 7.334, 16.31], [0.249, 3.885, 18.533], [10.082, 8.686, 13.71], [7.315, 0.474, 18.455], [5.592, 4.331, 19.266], [2.788, 7.173, 18.006], [6.227, 5.769, 16.478], [4.654, 3.9, 14.665], [10.494, 3.431, 14.52], [2.189, 4.856, 14.317]]}, "structure_after_r2SCAN": {"cell_angstrom": [10.5, 10.5, 29.0], "elements": "O O O Si O O Si O O Si Si Si O O Si Si O Si O Si O Si Si Si O O Si O Si O O O Si Si O O Si O O Si O O Si O O O O O O O O O O Si O Si Si O O Si O O O O O O O O Si O O O O Hf Hf O O O O O O O O Hf Hf O O Hf O O O Hf O O O O Hf Hf O O O O Hf O Hf O O O Hf O Hf Hf O O O O O Hf Hf Hf O O O Hf Hf O O Hf O Hf O O O Hf O Hf O O O O Hf O Hf O Ti Ti Ti Tb O Tb O O O Tb Ti O Tb O O O O O O O O O", "tags": "0110111100111100010000100000110111010111101111010000110011100111100010102121122122212112121111111122221112222122121112211221221112222211211222111111111111111111111111", "positions_angstrom": [[9.99, 1.163, 5.23], [6.612, 0.625, 13.494], [4.24, 0.311, 12.301], [6.334, 0.602, 7.02], [10.455, 8.413, 9.139], [8.246, 3.936, 18.141], [0.466, 4.087, 10.992], [1.022, 8.934, 11.382], [8.33, 4.993, 7.722], [7.31, 4.896, 8.987], [10.332, 1.577, 9.109], [3.67, 7.894, 9.192], [8.903, 1.006, 9.659], [0.207, 2.803, 10.052], [10.016, 8.405, 7.611], [2.273, 7.023, 6.84], [2.165, 5.665, 5.942], [0.175, 7.903, 12.401], [5.89, 4.426, 8.306], [10.462, 2.546, 6.019], [2.137, 4.033, 8.011], [7.879, 7.685, 5.797], [5.749, 1.078, 12.165], [8.198, 4.75, 6.106], [9.816, 9.944, 7.11], [5.176, 10.099, 6.468], [4.969, 8.501, 6.69], [7.59, 0.715, 6.001], [8.185, 1.172, 14.233], [9.652, 4.094, 11.956], [8.616, 7.689, 7.234], [2.482, 10.17, 14.299], [1.437, 4.11, 15.351], [1.09, 9.346, 9.834], [2.608, 6.528, 8.365], [7.61, 3.818, 10.149], [9.007, 10.452, 5.785], [1.566, 3.657, 12.077], [3.535, 4.634, 10.263], [7.656, -0.027, 9.83], [3.404, 2.205, 13.798], [3.49, 7.952, 6.245], [7.983, 7.49, 10.855], [0.891, 0.389, 9.414], [7.914, 10.369, 15.294], [6.506, 0.384, 10.907], [8.546, 9.016, 5.033], [1.308, 6.788, 12.848], [6.987, 0.029, 8.385], [0.841, 7.789, 6.889], [8.214, 6.169, 5.263], [1.482, 3.083, 5.658], [4.033, 7.434, 10.606], [2.838, 0.787, 13.23], [6.249, 7.796, 5.952], [5.566, 3.624, 6.907], [2.383, 5.009, 9.28], [9.465, 7.213, 11.519], [2.542, 9.033, 9.116], [2.477, 4.132, 6.426], [10.492, 2.224, 7.602], [7.22, 4.624, 13.331], [8.087, 8.962, 10.124], [1.415, 1.181, 12.509], [3.939, 6.3, 13.047], [5.664, 2.043, 7.22], [4.088, 3.887, 6.279], [4.992, 8.235, 8.279], [2.53, 6.458, 13.87], [6.736, 4.058, 5.859], [0.949, 5.291, 10.014], [9.41, 3.754, 5.676], [3.994, 0.466, 21.941], [6.772, 2.435, 18.495], [2.581, 5.722, 22.426], [2.738, 2.241, 20.321], [10.357, 9.332, 19.478], [9.202, 2.224, 23.905], [9.204, 9.22, 23.906], [0.362, 6.272, 19.456], [1.466, 0.473, 22.14], [6.717, 3.974, 22.141], [1.144, 9.223, 23.952], [7.114, 5.732, 18.433], [10.498, 0.472, 23.533], [7.822, 2.484, 15.135], [3.074, 5.712, 20.247], [2.582, 9.222, 22.426], [8.273, 5.671, 20.223], [9.203, 5.724, 23.908], [2.77, 7.368, 15.15], [9.511, 3.832, 19.761], [4.802, 0.822, 15.545], [2.947, 0.792, 18.052], [8.208, 7.539, 18.283], [5.44, 8.537, 14.528], [3.894, 7.631, 19.776], [1.364, 1.984, 17.997], [9.245, 7.467, 21.948], [3.952, 9.22, 23.899], [9.246, 0.468, 21.95], [1.144, 2.223, 23.954], [1.787, 5.558, 18.23], [2.715, 9.194, 20.317], [6.736, 4.115, 15.252], [6.718, 0.475, 22.14], [3.992, 3.97, 21.942], [1.464, 3.972, 22.138], [5.245, 7.472, 23.527], [5.749, 2.683, 12.021], [7.834, 9.223, 22.433], [2.58, 2.223, 22.425], [8.055, 2.338, 20.263], [6.392, 2.223, 23.954], [5.126, 9.436, 19.66], [5.737, 2.905, 16.808], [10.499, 1.873, 19.649], [5.245, 0.471, 23.526], [10.498, 3.972, 23.532], [9.219, 0.395, 19.791], [5.823, 9.148, 16.914], [1.467, 7.472, 22.14], [6.719, 7.474, 22.142], [4.082, 3.778, 19.836], [5.245, 3.972, 23.527], [6.392, 5.722, 23.955], [5.674, 7.124, 18.842], [6.779, 9.046, 18.65], [3.185, 4.105, 18.155], [7.832, 2.224, 22.432], [3.95, 2.22, 23.896], [3.952, 5.724, 23.897], [1.145, 5.721, 23.952], [10.498, 7.472, 23.532], [0.277, 0.809, 17.003], [9.512, 7.598, 19.858], [3.994, 7.468, 21.941], [5.186, 1.919, 19.558], [7.949, 9.177, 20.37], [9.243, 3.971, 21.95], [7.833, 5.723, 22.434], [6.392, 9.225, 23.954], [3.744, 0.451, 19.783], [1.06, 5.273, 16.388], [10.561, 2.393, 13.027], [6.106, 10.031, 15.278], [4.158, 2.47, 15.63], [0.528, 9.937, 15.208], [8.518, 2.026, 12.673], [4.931, 8.186, 12.413], [2.258, 2.876, 16.113], [9.861, 0.965, 14.168], [7.516, 6.35, 9.743], [3.798, 4.066, 12.438], [7.743, 3.591, 11.986], [6.852, 7.592, 11.968], [4.665, 7.319, 16.276], [0.592, 3.896, 18.561], [10.19, 8.63, 13.72], [7.608, 0.479, 18.432], [5.921, 4.327, 19.258], [3.078, 7.207, 17.994], [6.481, 5.756, 16.465], [4.906, 3.891, 14.648], [10.744, 3.404, 14.521], [2.405, 4.852, 14.272]]}, "notes_on_the_results": {"known_limit": "Where our DFT code holds a lanthanide's 4f shell in the core, it uses pslibrary's PAW files with an added f projector. That projector was set by agreement with VASP, so a repeat in VASP isn't wholly independent. "}, "run_times": ["melt and quench of 2 cells with the learned potential PET-MAD, 64 runs (166 atoms): 2,041 to 7,983 s each on 4 vCPUs (AMD EPYC, Intel Xeon).", "r²SCAN relaxation in our DFT code, 128 runs (166 atoms): 125 to 1,268 s each on 16 vCPUs (AMD EPYC, Intel Xeon).", "HSE06 single point in our DFT code, 4 runs (166 atoms): 578 to 921 s each on 16 vCPUs (AMD EPYC, Intel Xeon)."]}